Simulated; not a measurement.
{"formula": "NbV2O7", "space_group": "Pa-3", "property": "relaxed structure and formation energy", "method": {"name": "r²SCAN", "program": "dft", "known_error": "On oxides and halides in our tests, it missed measured formation enthalpies by 0.07 eV per atom and volumes by 1% on average. Its competing phases and elements may have used any of our builds. Put on one zero, their energies agreed within 0.13 meV per atom in nine of ten, but about one magnetic run in fifty ended in another state."}, "notes": ["A learned potential took the relaxation's first steps, and DFT finished it. No distortion of lower symmetry was looked for, except any that an order of spins or orbitals brings, so the crystal may be unstable against one.", "The hull is built from a list of measured and predicted phases of these elements, in the same method. Most of those were relaxed by a learned potential and then loosely by DFT, which in a few left the potential's cell as it was.", "In our tests the cohesive energies of 22 transition metals missed by 0.4 eV per atom on average, and a compound carries its elements' errors in proportion.", "The states at the Fermi level are averaged over about 0.1 eV.", "A label such as O1 counts that element's sites, in the structure's order.", "The formation energy is relative to bcc Nb, bcc V and O₂ molecules.", "Our list of phases has no other structure of this formula, so none was compared.", "The relaxed crystal is itself among the listed phases, one from the Materials Project.", "Without a U, r²SCAN can turn an insulating oxide or halide with moments into a metal.", "r²SCAN can give a metal moments that are too large, or that the real one lacks, and can choose the wrong order."], "caution": "Some of these results are doubtful; see the notes after them.", "values": {"formation_energy_eV_per_atom": -2.66, "energy_above_hull_meV_per_atom": 34, "cohesive_energy_eV_per_atom": 6.23, "band_gap_eV": 0.0, "states_at_fermi_level_per_eV_per_atom": 0.36, "unenhanced_sommerfeld_coefficient_mJ_per_K2_per_mol_of_atoms": 0.86, "density_g_per_cm3": 3.05, "volume_Å3_per_atom": 16.72, "magnetic_order": "ferromagnetic", "kind_of_order_is_decided_in_this_method": false, "net_moment_μB_per_formula_unit": 0.85, "dimensions_of_bonding": 3, "is_polar": false, "nearest_neighbours_Å": {"V–O": 1.71, "Nb–O": 1.98}, "neighbours": {"Nb": "6 O at 1.98 Å [NbO₆ octahedron]", "V": "4 O (3 at 1.71 and 1 at 1.76 Å) [VO₄ tetrahedron]", "O1": "2 V at 1.76 Å (180° apart)", "O2": "1 V at 1.71 Å and 1 Nb at 1.98 Å (V–O–Nb 163°)"}, "shortest_distances_of_other_pairs_Å": {"V–V": 3.51, "Nb–V": 3.65}, "lowest_mixture_of_other_formulas": [{"formula": "NbVO5", "space_group": "P2_1/c", "share_of_atoms": 0.7, "formation_energy_eV_per_atom": -2.718, "structure_is_from": "the Materials Project"}, {"formula": "VO2", "space_group": "C2/m", "share_of_atoms": 0.3, "formation_energy_eV_per_atom": -2.638, "structure_is_from": "our own calculations"}], "energy_above_that_mixture_meV_per_atom": 34}, "structure": {"cell": {"a": 8.745}, "sites": [["Nb", "4a", 0, 0, 0], ["V", "8c", 0.384, 0.384, 0.384], ["O", "4b", 0.5, 0.5, 0.5], ["O", "24d", 0.0631, 0.697, 0.4078]], "relaxed_in": "r²SCAN", "before_relaxation": {"source": "a calculated one from the Alexandria database", "space_group": "Pa-3", "cell": {"a": 8.909}, "sites": [["Nb", "4a", 0, 0, 0], ["V", "8c", 0.3842, 0.3842, 0.3842], ["O", "4b", 0.5, 0.5, 0.5], ["O", "24d", 0.0627, 0.697, 0.4101]]}}, "notes_on_the_results": {"notes": ["Through its 6 O, Nb shares corners with 6 V. Through its 4 O, V shares corners with 3 Nb and 1 V (V–O–V 180°).", "The magnetic order is undecided, since the lowest states are too close to rank with confidence.", "Its Fermi level lies about 0.8 eV above a gap of about 2.2 eV, with 4 electrons between them for every 40 atoms."]}, "run_times": {"relaxation_and_ground_state": ["The learned potential PET-OMat, first guess at the structure, which DFT may not use (40 atoms): 11 s on 4 vCPUs (AMD EPYC).", "r²SCAN single point, 12 runs: from 11 s (40 atoms, 54 k-points, light settings) to 3.2 min (40 atoms, 54 k-points, spin-polarised, light settings) on 4 vCPUs, summing to 16 min.", "r²SCAN single point, 2 runs (80 atoms, 32 k-points, spin-polarised, light settings): 6 s each on one H100 GPU.", "r²SCAN single point (40 atoms, 54 k-points, spin-polarised, light settings): 13 s on 16 vCPUs (AMD EPYC).", "r²SCAN relaxation (40 atoms, 54 k-points, spin-polarised, 6 steps): 60 s on 4 vCPUs (AMD EPYC 9R45).", "r²SCAN relaxation (40 atoms, 54 k-points, 5 steps): 11 s on 16 vCPUs (AMD EPYC).", "r²SCAN single point with band energies, 2 runs (40 atoms, 128 k-points, spin-polarised): 23 s (bands at 9 k-points) and 34 s (bands at 35 k-points) on 16 vCPUs (AMD EPYC).", "Together these used 88 vCPU-minutes and 12 s of an H100."]}}